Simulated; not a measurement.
{"formula": "LaInS3", "space_group": "P2_1/m", "property": "lattice thermal conductivity", "of": {"temperature_K": 600}, "method": {"name": "the phonons' Boltzmann equation with three-phonon, four-phonon and isotope scattering, and wave-like tunnelling between branches, on forces from r²SCAN+rVV10", "program": "The DFT code, phono3py 4.13 and FourPhonon 1.3, with our own scripts for the force constants", "known_error": "In our test of r²SCAN near 300 K on 7 crystals with such strongly damped phonons, it was typically a factor of 1.4 from the measured value, and mostly too low."}, "notes": ["The crystal is taken as perfectly ordered, and any mixing of its elements on one kind of site, as in a solid solution, would usually lower the conductivity, and greatly if their masses differ widely.", "The conductivity is a mean over directions, for the perfect lattice as it is at 0 K, whether or not that survives to this temperature.", "The force constants were fitted to the forces in 142 randomly displaced supercells, with Born charges found by perturbation theory with r²SCAN.", "The strongest bonds set the cubic forces' share, which says little of a loosely held atom.", "The carriers' medians are weighted by the heat that each mode carries, and that of the free path needn't be the product of the other two. These medians follow whichever modes still carry the heat, so more scattering can raise them.", "The carriers' speed along a direction is only its part that way, and the figures that name no direction are of the mean.", "Branches are counted from the lowest at each wavevector.", "The phonons' mesh has 891 wavevectors, and a listed mode's share of the heat is that of all its equivalent wavevectors together. The modes nearest Γ also stand for the longer waves that the mesh misses, so their shares, and those of the lowest frequencies, depend on the mesh.", "Tunnelling between branches is in the conductivity, and is left out of the shares of the heat and of the medians.", "An element's sites are numbered in the order in which the structure lists them.", "Wavevectors q are in the reciprocal axes of the conventional cell.", "The remaining notes are on the crystal's structure and ground state.", "The gap in r²SCAN+rVV10 is typically 20 to 30% too narrow, by our tests."], "caution": "Some of these results are doubtful; see the notes after them.", "values": {"conductivity_W_per_m_K": 1.4, "conductivity_by_axis_W_per_m_K": {"a": 1.2, "b": 1.7, "c": 1.1}, "principal_conductivities_W_per_m_K": [0.72, 1.7, 1.8], "isotopically_pure_conductivity_W_per_m_K": 1.4, "conductivity_in_100_nm_grains_W_per_m_K": 1.1, "conductivity_by_axis_within_one_100_nm_grain_W_per_m_K": {"a": 1.0, "b": 1.4, "c": 0.79}, "frequency_below_which_heat_is_carried_in_100_nm_grains_cm-1": {"50%": 47, "90%": 138}, "percent_of_heat_by_the_lowest_three_branches_in_100_nm_grains": 61, "lattice_thermal_diffusivity_mm2_per_s": 0.9, "isochoric_heat_capacity_MJ_per_m3_K": 1.55, "heat_carriers": {"median_free_path_nm": 12, "median_speed_km_per_s": 2.1, "median_lifetime_ps": 5.9, "percent_of_heat_capacity_that_carries_half_the_heat": 1.1}, "heat_carriers_along_the_best_direction": {"median_speed_km_per_s": 2.1, "median_lifetime_ps": 7.1, "percent_of_heat_capacity_that_carries_half_the_heat": 0.41}, "heat_carriers_along_the_worst_direction": {"median_speed_km_per_s": 1.2, "median_lifetime_ps": 6.3, "percent_of_heat_capacity_that_carries_half_the_heat": 0.57}, "frequency_below_which_heat_is_carried_cm-1": {"50%": 37, "90%": 125}, "percent_of_heat_by_frequency_cm-1": {"0 to 20": 23, "20 to 40": 30, "40 to 60": 16, "60 to 80": 7, "80 to 100": 7, "100 to 120": 5, "120 to 140": 4, "140 to 160": 2, "160 to 180": 1, "180 to 200": 1, "over 200": 4}, "percent_of_heat_by_branch": {"1": 16, "2": 30, "3": 23, "4": 2, "5": 2, "6": 2, "7 to 30": 25}, "modes_that_carry_the_most_heat": [{"branch": 2, "at": "q = (0, 0, 1/9)", "equivalent_wavevectors": 2, "frequency_cm-1": 13, "speed_km_per_s": 2.5, "lifetime_ps": 120, "percent_of_heat": 3.9}, {"branch": 3, "at": "q = (0, 0, 1/9)", "equivalent_wavevectors": 2, "frequency_cm-1": 19, "speed_km_per_s": 4.5, "lifetime_ps": 37, "percent_of_heat": 3.8}, {"branch": 2, "at": "q = (0, 1/11, 0)", "equivalent_wavevectors": 2, "frequency_cm-1": 16, "speed_km_per_s": 2.6, "lifetime_ps": 66, "percent_of_heat": 3.0}, {"branch": 3, "at": "q = (0, 1/11, 1/9)", "equivalent_wavevectors": 4, "frequency_cm-1": 35, "speed_km_per_s": 4.2, "lifetime_ps": 12, "percent_of_heat": 2.0}, {"branch": 3, "at": "q = (1/9, 0, 0)", "equivalent_wavevectors": 2, "frequency_cm-1": 22, "speed_km_per_s": 4.6, "lifetime_ps": 17, "percent_of_heat": 1.9}, {"branch": 2, "at": "q = (1/9, 0, 0)", "equivalent_wavevectors": 2, "frequency_cm-1": 14, "speed_km_per_s": 2.6, "lifetime_ps": 49, "percent_of_heat": 1.7}, {"branch": 3, "at": "q = (1/9, 1/11, 0)", "equivalent_wavevectors": 4, "frequency_cm-1": 37, "speed_km_per_s": 4.4, "lifetime_ps": 8.2, "percent_of_heat": 1.6}, {"branch": 3, "at": "q = (0, 1/11, 0)", "equivalent_wavevectors": 2, "frequency_cm-1": 27, "speed_km_per_s": 4.3, "lifetime_ps": 11, "percent_of_heat": 1.3}], "heat_capacity_weighted_anharmonic_linewidth_percent_of_frequency": 6.5, "cubic_forces_at_classical_thermal_displacements_percent_of_harmonic": 27, "four_phonon_percent_of_heat_carrying_phonons_scattering": 13, "tunnelling_percent_of_conductivity": 18}, "structure": {"cell": {"a": 7.173, "b": 5.104, "c": 7.367, "beta": 103.12}, "sites": [["La", "2e", 0.0613, 0.25, 0.2554], ["In", "2e", 0.4756, 0.25, 0.6904], ["S", "2e", 0.1284, 0.25, 0.6631], ["S", "2e", 0.4866, 0.25, 0.3443], ["S", "2e", 0.7936, 0.25, 0.9079]], "relaxed_in": "r²SCAN+rVV10", "starting_structure": "a calculated one from the Alexandria database"}, "ground_state": {"method": "r²SCAN+rVV10", "program": "dft", "energy_above_hull_meV_per_atom": 105, "magnetic_order": "none"}, "notes_on_the_results": {"notes": ["The direction of the lowest principal value lies 33° from c.", "The conductivity would be 12% higher without four-phonon scattering, and unchanged in the relaxation-time approximation.", "Our own correction for the longest sound waves, which phono3py's mesh samples poorly, gives 10% of the conductivity.", "The grains' walls are taken to scatter every phonon. The conductivity in grains includes 0.25 W/(m K) of tunnelling, which was calculated again with the walls' scattering added to the modes' widths. The values by axis within one grain include tunnelling.", "Tunnelling isn't calculated again for the mean values without four-phonon scattering and with one isotope of each element, but is held at 0.25 W/(m K).", "By the fitted force constants, the lowest optical mode at Γ is 58 cm⁻¹, with 42% of its kinetic energy on La, 34% on In and 24% on S (10% on S3); and the lowest mode of the waves that double the cell, at q = (0, 0, 1/2), is 25 cm⁻¹, with 45% of its kinetic energy on In, 28% on La and 26% on S (11% on S2). Under 40 cm⁻¹ the fit can be off by tens of cm⁻¹, and can hide a weak instability. A mode can be low because its atoms are heavy, so these shares needn't show which atom is held most loosely.", "At 600 K its phonons are strongly damped. Heat then also shifts their frequencies, which is left out, and can change the value by a third or more.", "A separate calculation of its harmonic spectrum, by frozen waves, found no imaginary mode at its own wavevectors.", "The remaining notes are on the crystal's structure and ground state.", "Another structure of this formula, one from OQMD in space group Pnma, lies 104 meV per atom below the crystal."]}, "run_times": {"this_property": ["Drawing of randomly displaced supercells: 1 s on 4 vCPUs (AMD EPYC).", "r²SCAN+rVV10 single point, 146 runs: from 4 s (30 atoms, 2×2×2 k-mesh) to 46 s (50 atoms, 12 k-points) on 16 vCPUs, summing to 31 min.", "r²SCAN DFPT permittivity and Born charges with their ground state (10 atoms, 54 k-points, further k-points of its own for the field's response): 18 s on 16 vCPUs (AMD EPYC).", "phono3py and FourPhonon, phonon Boltzmann transport with three-phonon scattering and randomly sampled four-phonon processes, after a fit of force constants to given forces (10 atoms, 891 three-phonon q-points): 4.2 min on 16 vCPUs (AMD EPYC).", "Together these used 9.4 vCPU-hours."]}}